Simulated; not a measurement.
{"formula": "Ag2O3", "space_group": "Fdd2", "property": "large polarons", "method": {"name": "r²SCAN, by Fröhlich's model and Feynman's solution of it, from the band masses, the Born charges and the vibrations at Γ", "program": "dft", "known_error": "In our tests on six simple semiconductors and halides, the electrons' coupling lay within 20% of the value that follows from measurements in five (listed by Devreese, arXiv:cond-mat/0004497) and was half of it in CuCl (whose measured phonon we took from memory), and holes, edges of d or f bands and compounds of Pb, Bi or Po weren't tested."}, "notes": ["Masses are in electron masses, at the polar phonons' energy from each band edge, and α is the Fröhlich coupling. The model leaves out short-range forces, which can trap a carrier whatever its α.", "Here k is in the reciprocal vectors of the cell that is given.", "The remaining notes are on the crystal's structure and ground state.", "In our tests on oxides and fluorides of Cu or Ag that is beyond divalent, the gap in r²SCAN was typically 45 to 65% narrower than HSE06's, which may itself be too wide."], "caution": "Some of these results are doubtful; see the notes after them.", "structure": {"cell": {"a": 10.497, "b": 12.904, "c": 3.694}, "sites": [["Ag", "16b", 0.1175, 0.2035, 0], ["O", "8a", 0, 0, 0.0864], ["O", "16b", 0.0173, 0.3323, 0.1198]], "relaxed_in": "r²SCAN", "starting_structure": "a measured one from the Crystallography Open Database"}, "values": {"electron_frohlich_coupling": 0.156, "electron_polaron_binding_meV": 9.8, "electron_polaron_mass_m_e": 0.94, "hole_frohlich_coupling": null, "hole_polaron_binding_meV": null, "hole_polaron_mass_m_e": null, "mean_longitudinal_polar_phonon_meV": 62}, "ground_state": {"method": "r²SCAN", "program": "dft", "energy_above_hull_meV_per_atom": 86, "magnetic_order": "none"}, "notes_on_the_results": {"notes": ["ε∞ is 11.37 and ε₀ is 13.0, and 1/ε∞ − 1/ε₀, as a mean over directions, is 0.0107. The longitudinal polar modes that screen most lie between 31 and 76 meV.", "Electrons, at a point near k = (1, 0.63, 0.25): the conductivity mass is 0.91, and α uses ⟨√m⟩² = 0.92. Summed over the polar modes, α is 0.16, and with a mean phonon of 62 meV the length √(ħ/2mω) is 8.1 Å. The polaron is bound by 9.8 meV, and its mass is 0.94.", "Holes, at a point near k = (0, 0, 0.37): the conductivity mass is 3.3, and α uses ⟨√m⟩² = 3.4. Summed over the polar modes, α is 0.30, and with a mean phonon of 62 meV the length √(ħ/2mω) is 4.2 Å. The polaron is bound by 18.8 meV, and its mass is 3.5. So heavy a carrier, with so short a length, may really be a small polaron, which this model doesn't describe. None of these numbers for the holes counts as a value, since in r²SCAN another valley, or a flat stretch of the band, lies within 0.05 eV of their edge, and the model leaves that out.", "With so narrow a calculated gap, ε∞ and a light band's mass can be far off, and the polarons' values with them."]}, "run_times": {"this_property": ["r²SCAN DFPT Γ-point phonons, permittivity and Born charges with their ground state (10 atoms, 192 k-points, 192-point k-mesh for the field's response in a reduced basis): 6.0 min on 16 vCPUs (AMD EPYC).", "r²SCAN single point with band energies (10 atoms, 192 k-points, bands at 204 k-points): 19 s on 16 vCPUs (Intel Xeon).", "r²SCAN single point with band energies, 5 runs (10 atoms, 192 k-points): from 13 s (bands at 1 k-point) to 34 s (bands at 105 k-points) on 4 vCPUs (AMD EPYC), summing to 90 s.", "Together these used 1.8 vCPU-hours."]}}